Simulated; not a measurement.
{"formula": "Ba2RhPt3Ga4", "space_group": "P-4m2", "property": "plasma frequency and Fermi velocity", "method": {"name": "r²SCAN", "program": "The DFT code and BoltzTraP2 26.3.1", "known_error": "In our tests on 28 metals, its plasma frequencies missed the measured ones by 13% in the median and were mostly too high, most of all in the magnets Fe and FeSn, at 1.7 and 2.6 times the measured."}, "notes": ["BoltzTraP2 interpolated the bands from 105 irreducible k-points. The sums over the Fermi surface are at 300 K, without spin–orbit coupling. The plasma frequency is Drude's, unscreened. All electrons are taken to have one mean free path λ, which isn't calculated. Correlations that make electrons heavier are left out."], "values": {"plasma_frequency_eV": 3.63, "rms_fermi_velocity_1e5_m_per_s": 5.22, "resistivity_times_mean_free_path_1e-16_ohm_m2": 20.5, "lowest_plasma_frequency_eV": 2.77, "highest_plasma_frequency_eV": 3.98, "resistivity_times_mean_free_path_along_best_axis_1e-16_ohm_m2": 16.5, "resistivity_times_mean_free_path_along_worst_axis_1e-16_ohm_m2": 39.9}, "structure": {"cell": {"a": 4.415, "c": 10.612}, "sites": [["Ba", "2g", 0, 0.5, 0.246], ["Rh", "1a", 0, 0, 0], ["Pt", "1b", 0.5, 0.5, 0], ["Pt", "2g", 0, 0.5, 0.626], ["Ga", "1c", 0.5, 0.5, 0.5], ["Ga", "1d", 0, 0, 0.5], ["Ga", "2g", 0, 0.5, 0.8819]], "relaxed_in": "r²SCAN", "starting_structure": "a calculated one from the Alexandria database"}, "ground_state": {"method": "r²SCAN", "program": "dft", "energy_above_hull_meV_per_atom": 40, "magnetic_order": "none"}, "notes_on_the_results": {"notes": ["The plasma frequency is 3.98 eV in the ab plane and 2.77 along c, with a root mean square of 3.63. On their own k-mesh, these sums have 0.38 states per eV and atom at the Fermi level.", "The resistivity times λ is 16.5 × 10⁻¹⁶ Ω m² in the ab plane and 39.9 along c, with a harmonic mean of 20.5."]}, "run_times": {"this_property": ["r²SCAN single point with band energies (10 atoms, 256 k-points, bands at 50 k-points): 36 s on 4 vCPUs (AMD EPYC).", "r²SCAN single point with band energies, 2 runs (10 atoms, 256 k-points): 18 s (bands at 105 k-points) and 37 s (bands at 320 k-points) on 16 vCPUs (AMD EPYC).", "BoltzTraP2, band interpolation and Boltzmann transport, 2 runs (10 atoms, 9 bands): 4 s (50 irreducible k-points) and 6 s (105 irreducible k-points) on 4 vCPUs (AMD EPYC).", "Together these used 18 vCPU-minutes."]}}